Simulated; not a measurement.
{"step": "CHCHCCH2O* + O* → CHCHCCHO* + OH*", "face": "Ru(10-15)", "about": "Part of a network of reactions for the thermal atomic layer deposition of Ru on itself. The slab was cut from the crystal at rev-vdW-DF2's lattice (a = 2.711, c = 4.276 Å), and is 7.2 Å thick, with its lowest 50% of atoms held. It has narrow (0001) terraces, between steps of both close-packed sorts. In rev-vdW-DF2's tests of this slab with Cl, CO and an adatom, a finer k-mesh than the energies' moved an energy of adsorption by up to 0.01 eV (0.6%), a wider cell (where the site was the same) by 0.01 eV (0.6%), and more held layers by 0.13 eV (7.0%), where the percentages are of those energies' mean size.", "method": "Plane-wave PAW DFT in our DFT code. rev-vdW-DF2 made the structures and vibrations, from starts that learned potentials proposed, and r²SCAN+rVV10, optB88-vdW and RPBE are single points on those structures. optB88-vdW is close kin to rev-vdW-DF2, so their agreement shows little, and RPBE has no dispersion, so it binds large fragments too weakly. A star marks what is adsorbed. Each fragment is alone in its cell on a clean face, where a film that grows is crowded and rough. Energies are electronic, with no zero-point energy unless they say so. The slab is Ru80, with its lowest 40 atoms held, in a cell of 1.35 nm² by 22.5 Å, with a dipole correction. Its k-mesh is 2×2 shifted for structures and 3×3 for energies, which are extrapolated from a Gaussian smearing of 0.2 eV. Each energy had a search for lower electronic states. rev-vdW-DF2's also tested for a magnet, and the other methods have spin only where it found one. Wavenumbers are with the slab held still, so by the reduced mass the stretch of a bond to one of its atoms is too low, by up to about half where that atom is much the lighter. Reactants and products are each at their lowest found, and apart, from runs that aren't among those timed here. Atoms count as bonded within 1.22 times the sum of their covalent radii plus 0.1 Å, and hollows of different stacking aren't told apart.", "search": "The learned potential PET-MAD began 18 scans and 40 guesses with the bonds half made, and refined the lowest, which it also tried at 24 other places. Another learned potential climbed from 32 copies of the lowest tops. DFT tried 4 of the lowest paths, and a lower one may exist. Moves between sites and conformers are taken to be faster than the step. One calculator jumped between all these structures, which is the likely cause of any warning on its trajectory's energy.", "known_errors": ["Against 15 barriers of small molecules on Ru, Rh, Ir and NiAl, derived from measurements (three are those of functionals that match molecular beams, one of them RPBE), the mean absolute error was 0.41 eV (46% of the mean size) in rev-vdW-DF2, 0.50 (55%) in r²SCAN+rVV10, 0.35 (39%) in optB88-vdW and 0.16 (18%) in RPBE. On average rev-vdW-DF2 put the 7 from the gas 0.56 eV (77%) too low, the 5 splittings on the surface 0.29 eV (31%) too low and the 3 recombinations 0.28 eV (22%) too high. In rev-vdW-DF2, 29 differences between them of over 0.2 eV (0.87 on average) were 58% off, and 86% had the right sign. So rev-vdW-DF2 missed our pass mark (0.2 eV and 25%, with differences under 50% off and 85% right in sign). RPBE met it. Trends between faces are barely tested. No measured case had a halogen, a precursor or a large ligand, or was on Mo or a silicide.", "A random 162 steps were searched again on PET-MAD alone, about three times as hard and from another seed. In rev-vdW-DF2 its top was over 0.1 eV lower (about 14% of a typical barrier) in 24, and that much higher in 11. Only 10 of the lower ones were converged saddles that lead to the products, and those were at most 0.5 eV lower.", "As a test of the program alone, VASP made r²SCAN+rVV10 single points on the same structures for 1099 steps of smaller fragments without spin. Its barriers differed from our DFT code's by a mean 0.004 eV (0.6% of their mean size), and by at most 0.03."], "outcome": "The top is a saddle that was converged on DFT's forces, with a negative curvature along its mode. DFT relaxations from its two sides gave the structures before and after it. Those could stop at 0.05 eV/Å, so either may be a shelf and no true minimum.", "top_above_the_reactants_eV": {"rev-vdW-DF2": 1.66, "r²SCAN+rVV10": 1.78, "optB88-vdW": 1.71, "RPBE": 1.78, "range": "0.12 eV, 7% of their mean size (0.12 eV without RPBE)"}, "reaction_energy_eV": {"rev-vdW-DF2": -0.02, "r²SCAN+rVV10": -0.08, "optB88-vdW": 0.03, "RPBE": -0.08, "range": "0.11 eV, of values near zero (0.11 eV without RPBE)", "signs": "too near zero to tell"}, "rates": {"about": "By transition-state theory, at kT/h over the highest in free energy of the top and the two sides, with no tunnelling, diffusion or count of equivalent paths. Where two fragments meet, a constant is per site, and is to be multiplied by both coverages. The adsorbate's atoms vibrate harmonically on a rigid slab, with imaginary modes and those under 50 cm⁻¹ raised to that, which understates the entropy of what is loosely bound.", "°C": [200, 300, 400], "forward": {"rev-vdW-DF2_zero_point_change_to_the_top_eV": -0.19, "rev-vdW-DF2_prefactor_over_the_top_at_300_°C_per_s": "1.4e+13", "log10_rate_constant_per_s": {"rev-vdW-DF2": [-2.6, 0.2, 2.2], "r²SCAN+rVV10": [-3.9, -0.8, 1.3], "optB88-vdW": [-3.1, -0.2, 1.9], "RPBE": [-3.9, -0.9, 1.3], "range": [1.3, 1.1, 0.9], "range_without_RPBE": [1.3, 1.0, 0.9]}}, "backward": {"rev-vdW-DF2_zero_point_change_to_the_top_eV": -0.17, "rev-vdW-DF2_prefactor_over_the_top_at_300_°C_per_s": "3.6e+12", "log10_rate_constant_per_s": {"rev-vdW-DF2": [-3.6, -0.8, 1.2], "r²SCAN+rVV10": [-5.5, -2.3, -0.1], "optB88-vdW": [-3.6, -0.7, 1.3], "RPBE": [-5.5, -2.3, -0.1], "range": [1.9, 1.6, 1.4], "range_without_RPBE": [1.9, 1.6, 1.4]}}}, "in_rev-vdW-DF2": {"apart": {"CHCHCCH2O*": "C to 2 Ru (×2); C to 1 Ru; O to 2 Ru", "O*": "O to 2 Ru", "CHCHCCHO*": "C to 2 Ru (×2); C to 1 Ru; O to 2 Ru", "OH*": "O to 2 Ru"}, "along_the_path": {"before": {"eV_against_the_top_on_the_structures_mesh": -1.41, "parting_C6–H8_Å": 1.11, "forming_H8–O10_Å": 2.42, "bonded": "C to 2 Ru (×2); C to 1 Ru; O to 2 Ru; O to 3 Ru"}, "top": {"eV_against_the_top_on_the_structures_mesh": 0.0, "parting_C6–H8_Å": 1.55, "forming_H8–O10_Å": 1.24, "bonded": "C to 2 Ru (×2); C to 1 Ru; O to 2 Ru; O to 3 Ru"}, "after": {"eV_against_the_top_on_the_structures_mesh": -1.33, "parting_C6–H8_Å": 3.73, "forming_H8–O10_Å": 0.97, "bonded": "C to 2 Ru (×2); C to 1 Ru; O to 2 Ru; O to 3 Ru"}}, "at_the_top": {"bonds_to_the_slab_Å": {"C1–Ru(s)": [2.11, 2.12], "C3–Ru(s)": [2.53], "C5–Ru(s)": [2.09, 2.17], "O9–Ru(s)": [2.14, 2.14], "O10–Ru(s)": [2.05, 2.27, 2.28]}, "own_bonds_Å": {"C1–C3": 1.44, "C3–C5": 1.43, "C5–C6": 1.46, "C6–O9": 1.4, "H8–O10": 1.24}, "bader_charge_e": -1.79, "bader_charges_e": {"C1": -0.32, "C3": -0.09, "C5": -0.29, "C6": 0.36, "O9": -0.99, "O10": -0.95}, "work_function_eV": {"clean": 4.87, "with_it": 4.69}, "d_band_centre_of_the_bonded_atoms_when_clean_eV": -1.42, "largest_move_of_a_slab_atom_Å": 0.11, "wavenumbers_cm-1": "1753i 143 160 199 224 300 316 336 355 451 475 489 498 507 625 716 802 860 959 1003 1079 1116 1163 1174 1233 1273 1361 2919 2954 2974", "structure_Å": "C1 0.00 0.00 0.67; H2 -0.32 0.78 1.38; C3 0.30 -1.27 1.27; H4 0.48 -1.29 2.36; C5 0.18 -2.54 0.60; C6 -0.01 -3.79 1.33; H7 0.25 -3.80 2.40; H8 -1.54 -3.96 1.41; O9 0.46 -4.94 0.69; O10 -2.74 -4.12 1.14; Ru(s) -0.41 0.22 -1.39; Ru(s) 1.89 0.46 -0.14; Ru(s) 2.19 -2.21 -0.13; Ru(s) -0.12 -2.49 -1.46; Ru(s) 0.16 -5.18 -1.42; Ru(s) 2.43 -4.93 -0.13; Ru(s) -2.22 -4.07 -0.84; Ru(s) -4.35 -2.97 0.03; Ru(s) -4.05 -5.61 0.03"}}, "run_times": ["a search for a fragment's poses with the learned potential PET-MAD (89 atoms): 684 s on 16 vCPUs (AMD EPYC).", "a search for a step's saddles with the learned potential PET-MAD (90 atoms): 1,230 s on 16 vCPUs (AMD EPYC).", "rev-vdW-DF2 search for a saddle and its ends in our DFT code, with the learned potential PET-MAD choosing the steps, 2 runs (90 atoms): 758 to 1,869 s each on 16 vCPUs (Intel Xeon).", "rev-vdW-DF2 relaxation of a slab in our DFT code (80 atoms): 45 s on 16 vCPUs (AMD EPYC).", "rev-vdW-DF2 single point on a slab in our DFT code, with a search for lower electronic states, 3 runs (80 to 90 atoms): 29 to 523 s each on 16 vCPUs (AMD EPYC).", "r²SCAN+rVV10 single point on a slab in our DFT code, with a search for lower electronic states, 2 runs (80 to 90 atoms): 156 to 860 s each on 16 vCPUs (AMD EPYC, Intel Xeon).", "optB88-vdW single point on a slab in our DFT code, with a search for lower electronic states, 2 runs (80 to 90 atoms): 54 to 117 s each on 16 vCPUs (AMD EPYC).", "RPBE single point on a slab in our DFT code, with a search for lower electronic states, 2 runs (80 to 90 atoms): 37 to 169 s each on 16 vCPUs (AMD EPYC, Intel Xeon).", "searches for saddles and their ends with a learned potential, and not DFT (90 atoms): 21 s on one shared H100.", "rev-vdW-DF2 force constants of an adsorbate by finite differences in our DFT code, 2 runs (90 atoms): 675 to 807 s each on 16 vCPUs (AMD EPYC)."]}